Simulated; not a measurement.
{"formula": "Ba2SrIn2O6", "space_group": "I4/mmm", "property": "electronic permittivity and Born charges", "method": {"name": "HSE06 perturbation theory, with the ions held, on the structure from r²SCAN", "program": "dft", "known_error": "In our tests of HSE06 on 19 crystals without moments, the electronic permittivity was typically 2% from the measured one, and at worst 35% too low."}, "notes": ["The indices and the reflectance, at normal incidence, hold well below the gap and above the vibrations, and the polarisability is by Clausius and Mossotti's relation. A single permittivity is a mean over directions, and the single index and the reflectance follow from the mean electronic permittivity. The principal indices are listed lowest first, and the birefringence is their spread.", "Tensors have x along a and y in the plane of a and b, and a Born tensor is that of the atom at its site's listed position, with a row for each direction of the field. An element's sites are numbered in the structure's order.", "The structure's stability wasn't tested in HSE06.", "The remaining notes are on the crystal's structure and ground state.", "The gap of an oxide of Zn, Cd, In or tetravalent Sn in r²SCAN is often half the real one."], "caution": "Some of these results are doubtful; see the notes after them.", "values": {"electronic_permittivity": 3.88, "refractive_index": 1.97, "principal_refractive_indices": [1.928, 1.989, 1.989], "birefringence": 0.062, "reflectance_below_the_gap": 0.107, "electronic_polarisability_Å3_per_formula_unit": 21.3, "electronic_permittivity_tensor": [[3.96, 0, 0], [0, 3.96, 0], [0, 0, 3.72]], "born_charges_e": [{"site": "Ba", "mean": 2.6, "tensor": [[2.5, 0, 0], [0, 2.5, 0], [0, 0, 2.8]]}, {"site": "Sr", "mean": 2.52, "tensor": [[2.22, 0, 0], [0, 2.22, 0], [0, 0, 3.12]]}, {"site": "In", "mean": 3.12, "tensor": [[3.56, 0, 0], [0, 3.56, 0], [0, 0, 2.24]]}, {"site": "O1", "mean": -2.34, "tensor": [[-2.13, 0, 0], [0, -2.13, 0], [0, 0, -2.76]]}, {"site": "O2", "mean": -2.32, "tensor": [[-2.99, 0, 0], [0, -2.05, 0], [0, 0, -1.92]]}]}, "structure": {"cell": {"a": 4.164, "c": 21.046}, "sites": [["Ba", "4e", 0, 0, 0.1814], ["Sr", "2a", 0, 0, 0], ["In", "4e", 0, 0, 0.4033], ["O", "4e", 0, 0, 0.3038], ["O", "8g", 0, 0.5, 0.0775]], "relaxed_in": "r²SCAN", "starting_structure": "a calculated one, made by putting other elements into a structure from the Materials Project or the Crystallography Open Database and relaxing it with the learned potential PET-OMat"}, "ground_state": {"method": "r²SCAN", "program": "dft", "energy_above_hull_meV_per_atom": 0, "magnetic_order": "none"}, "notes_on_the_results": {"notes": ["Those differ slightly, which adds to the error of any difference between the runs, and can by itself fail a check.", "The field's k-mesh was a little too coarse. So HSE06's response is corrected by two thirds of the change that r²SCAN shows from that mesh to a converged one, since HSE06's electronic permittivity changed by about that share in our tests. Uncorrected, the mean electronic permittivity is 3.82.", "Where the gap without exact exchange is narrow or closed, as it is here, HSE06's electronic permittivity can be far off."]}, "run_times": {"this_property": ["HSE06 single point (11 atoms, 25 k-points): 9 s on 16 vCPUs (AMD EPYC).", "HSE06 DFPT permittivity and Born charges with their ground state (11 atoms, 25 k-points): 4.9 min on 16 vCPUs (AMD EPYC).", "r²SCAN DFPT permittivity and Born charges with their ground state (11 atoms, 25 k-points): 47 s on 4 vCPUs (AMD EPYC).", "r²SCAN DFPT permittivity and Born charges with their ground state (11 atoms, 100 k-points, further k-points of its own for the field's response): 15 s on 16 vCPUs (AMD EPYC).", "Together these used 88 vCPU-minutes."]}}